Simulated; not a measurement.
{"molecule": "RhCp(CO)", "what": "How carbonyl(cyclopentadienyl)rhodium ionises, takes up an electron and breaks into ions, in the gas", "formula": "C6H5ORh", "ligands": {"Cp": "cyclopentadienyl", "CO": "carbonyl"}, "about": "Each species is calculated as one molecule in vacuum, in its lowest form found. Molecules are chosen to fill series, and some have never been made.", "series": ["The ions of MCp(CO), in the gas", "The ions of Rh(CO)X, in the gas", "The ions of RhCpL (L neutral), in the gas", "The ions of RhCp(CO)ₙ, in the gas", "Ions by the loss of Cp from MCp(CO), in the gas", "Ions by the loss of X from Rh(CO)X, in the gas", "Ions by the loss of Cp from RhCpL (L neutral), in the gas", "Ions by the loss of Cp from RhCp(CO)ₙ, in the gas", "Ions by the loss of CO from MCp(CO), in the gas", "Ions by the loss of CO from Rh(CO)X, in the gas", "Ions by the loss of L from RhCpL (L neutral), in the gas"], "method": {"program": "PySCF 2.15.1, with density fitting. Our own code converges most of its orbitals, by direct minimisation, moves the atoms, and does some of its sums in a faster order.", "structures": "Relaxed in ωB97X-D3(BJ) and def2-TZVP (def2-SVP on C and H past 12 atoms), with core potentials beyond Kr, and with diffuse s and p functions for an anion. Differences of its forces gave the harmonic vibrations. Hirshfeld's charges and spins rest on spherical, spin-restricted Hartree–Fock atoms in their ground configurations, with fractional fillings.", "search": "A neutral's shapes, conformers and spins were searched with the learned potential OrbMol-v2, and then with DFT. Each ion was relaxed in its likely spins, first in def2-SVP, from the neutral's structure, from forms that the potential proposed and, with up to 8 atoms, from stretched and bent ones. It's the lowest form that any start reached, even if its bonds changed. Other isomers weren't searched for, and may lie lower.", "energies": "Differences of single points on those structures, with all electrons and scalar relativity (X2C), in x2c-TZVPPall with diffuse s, p and d functions (on H, x2c-TZVPall with a diffuse s). Each electronic state is the lowest found in ωB97X-D3(BJ), and the other methods start from it. Open shells are unrestricted, and so is a singlet where that was found to lower it. The main method is ωB97M-V, whose VV10 term is added after convergence, and B2GP-PLYP is a double hybrid. Each species has the spin that is lowest in ωB97M-V, unless all three other functionals put another lower. PBE0, and r²SCAN more so, tend to spread a hole or an extra electron too widely, which makes such ions too stable. An anion counts only if it holds its electron, in ωB97M-V and at its own structure, since the energy of one that doesn't depends on the basis.", "CCSD(T)": "On BHandHLYP's determinant of the same state, in x2c-QZVPPall with diffuse s to f functions (on H, x2c-TZVPPall with diffuse s and p). The empty orbitals are cut to the natural ones with fillings over about 10⁻⁴, and MP2 adds the rest. The valence is correlated, with the outer core of groups 1 to 12 and the filled d shell of groups 13 and 14. It isn't extrapolated to a complete basis.", "shared_terms": "Every method's value includes the same spin–orbit shift, from two-component X2C with Boettger's screening, in a split-valence basis, with 30% exact and 70% non-collinear Slater exchange, whose spin part is scaled where a transition metal's spin would otherwise change. In tests that scaling itself lowered a state by up to 0.14 eV (2% of an ionisation energy), and which states had it isn't recorded. The shift can also miss much of a degenerate level's lowering, which matters most in small radicals of heavy metals. Adiabatic values and thresholds are for 0 K, with the same unscaled zero-point energies. Vertical ones have none. An affinity is positive where the anion lies below the neutral.", "neutrals_whose_search_was_refined_in_PBE0-D3(BJ)_in_dft": ["RhCp(CO)", "Cp", "RhCp", "CO"]}, "checks_against_measurements": ["On 24 measured vertical ionisation energies of transition metals' compounds (d⁰ and d¹⁰ halides and oxides, metallocenes and two carbonyls), ωB97M-V is off by a mean of 0.22 eV (2.3%), which passes the limit of 5% that was set beforehand, as do its trends. It had no case like this one, so this counts as unchecked.", "On 23 measured adiabatic ionisation energies of transition metals' compounds (small oxides, carbonyls, Cp compounds and three monofluorides), ωB97M-V is off by a mean of 0.22 eV (2.9%), which passes the limit of 5% that was set beforehand, as do its trends. It had no case like this one, so this counts as unchecked.", "On 36 measured adiabatic electron affinities of transition metals' compounds (mostly oxides and carbonyls, with only two halides), ωB97M-V is off by a mean of 0.20 eV (9.8%), which passes the limit of 12% that was set beforehand, as do its trends. It had no case like this one, so this counts as unchecked.", "On 14 measured vertical detachment energies (two thirds of them of metal halides' closed-shell anions), ωB97M-V is off by a mean of 0.13 eV (2.7%), but that is too few to judge. It gave no value for 1 more. Its mean signed error is -2.0%, and its largest is 0.22 eV. Its differences between related molecules are 17% off, and 5 of the 5 that are clearly not zero have the right sign. The other methods' mean errors are PBE0-D3(BJ) 11.1% on 14, r²SCAN-D4 15.0% on 14, B2GP-PLYP-D3(BJ) 5.4% on 14, CCSD(T) 1.2% on 14.", "On 16 measured thresholds of dissociative ionisation (of halomethanes, three hydrides and three carbonyls), ωB97M-V is off by a mean of 0.25 eV (2.1%), which passes the limit of 3% that was set beforehand, as do its trends. It had no case like this one, so this counts as unchecked.", "Vertical affinities and the other thresholds have no check of their own."], "check_of_the_search": "120 of these molecules, of up to 25 atoms, were drawn at random and calculated again from other starts, with twice the search. Of 63 main-group ones, 59 kept their ionisation energies and adiabatic affinity within 0.05 eV (about 0.5% of an ionisation energy), and in 1 a value changed by over 0.2 eV or only one search found the ion. Of 57 with a transition metal, 54 kept their ionisation energies and adiabatic affinity within 0.05 eV (about 0.5% of an ionisation energy), and in none a value changed by over 0.2 eV or only one search found the ion.", "check_in_a_second_code": "Psi4 1.11 repeated ωB97M-V's single points for 56 small molecules drawn at random, from its own first guess and with no search for the electronic state. Of 99 adiabatic ionisation energies and affinities, 88 agree within 0.02 eV (about 0.2% of an ionisation energy, or 1% of an affinity), and 9 differ by over 0.1 eV. In 8 of those Psi4's total energies are the higher, as they would be if it stopped in a higher state. The median difference is 0.3 meV. ", "doubts": ["Some of these results are doubtful; see the notes after them."], "ionisation": {"vertical_ionisation_energy": {"eV": {"ωB97M-V": 6.98, "PBE0-D3(BJ)": 6.93, "r²SCAN-D4": 6.89, "B2GP-PLYP-D3(BJ)": 7.02, "CCSD(T)": 7.03}, "agreement": "They agree on its sign, and span 0.14 eV (2% of ωB97M-V's).", "of_which_eV": {"spin–orbit": 0.0}}, "adiabatic_ionisation_energy": {"eV": {"ωB97M-V": 6.74, "PBE0-D3(BJ)": 6.76, "r²SCAN-D4": 6.81, "B2GP-PLYP-D3(BJ)": 6.89, "CCSD(T)": 6.84}, "agreement": "They agree on its sign, and span 0.15 eV (2% of ωB97M-V's).", "of_which_eV": {"zero-point": 0.03, "spin–orbit": 0.0}}, "the_ion's_relaxation_from_the_neutral's_structure_in_ωB97M-V_eV": -0.27, "the_orbital_that_is_emptied_in_ωB97M-V": {"percent_on": {"Rh 4d": 49, "C 2p": 45, "O 2p": 4}, "rms_radius_Å": 1.9, "without_that_electron_it_is_a": "doublet"}}, "attachment": {"vertical_electron_affinity": {"eV": {"ωB97M-V": 1.06, "PBE0-D3(BJ)": 1.15, "r²SCAN-D4": 1.28, "B2GP-PLYP-D3(BJ)": 1.33, "CCSD(T)": 1.22}, "agreement": "They agree on its sign, and span 0.27 eV (25% of ωB97M-V's).", "of_which_eV": {"spin–orbit": -0.01}}, "adiabatic_electron_affinity": {"eV": {"ωB97M-V": 1.44, "PBE0-D3(BJ)": 1.51, "r²SCAN-D4": 1.65, "B2GP-PLYP-D3(BJ)": 1.64, "CCSD(T)": 1.56}, "agreement": "They agree on its sign, and span 0.21 eV (15% of ωB97M-V's).", "of_which_eV": {"zero-point": 0.05, "spin–orbit": 0.0}}, "anion's_vertical_detachment_energy": {"eV": {"ωB97M-V": 1.83, "PBE0-D3(BJ)": 1.77, "r²SCAN-D4": 1.78, "B2GP-PLYP-D3(BJ)": 2.17, "CCSD(T)": 1.97}, "agreement": "They agree on its sign, and span 0.40 eV (22% of ωB97M-V's).", "of_which_eV": {"spin–orbit": -0.01}}, "the_ion's_relaxation_from_the_neutral's_structure_in_ωB97M-V_eV": -0.32, "the_extra_electron's_orbital_in_the_relaxed_anion_in_ωB97M-V": {"percent_on": {"Rh 4d": 63, "C 2p": 31, "O 2p": 4}, "rms_radius_Å": 1.8, "without_that_electron_it_is_a": "triplet"}}, "breaking": {"a_threshold_is": "The least energy that an electron has to bring, for two parts at rest in their lowest forms. An ion can appear later than that, since no barrier or rate of breaking is calculated, and attachment happens only at the molecule's resonances, which aren't calculated either. A negative threshold means that the step gives out energy. To break a bond into neutrals or an ion pair, an electron usually has to excite the molecule first, which can take several eV more than the energy given. Only the breaks that are listed were calculated, and another, such as one within a ligand or the loss of H2 or HX, may need less.", "breaks": [{"parts": [{"species": "Rh(CO)", "name": "carbonylrhodium", "spins": {"Rh(CO)": "doublet", "Rh(CO)⁺": "triplet", "Rh(CO)⁻": "singlet"}, "in_ωB97M-V_eV": {"adiabatic ionisation energy": 7.68, "adiabatic electron affinity": 0.85}}, {"species": "Cp", "name": "cyclopentadienyl radical", "spins": {"Cp": "doublet", "Cp⁺": "triplet", "Cp⁻": "singlet"}, "in_ωB97M-V_eV": {"adiabatic ionisation energy": 8.32, "adiabatic electron affinity": 1.78}}], "thresholds": [{"bond dissociation energy at 0 K": "RhCp(CO) → Rh(CO) + Cp", "eV": {"ωB97M-V": 2.84, "PBE0-D3(BJ)": 2.91, "r²SCAN-D4": 3.03, "B2GP-PLYP-D3(BJ)": 3.18, "CCSD(T)": 3.22}, "agreement": "They agree on its sign, and span 0.38 eV (13% of ωB97M-V's).", "of_which_eV": {"zero-point": -0.16, "spin–orbit": -0.06}}, {"dissociative ionisation": "e⁻ + RhCp(CO) → Rh(CO)⁺ + Cp + 2 e⁻", "eV": {"ωB97M-V": 10.52, "PBE0-D3(BJ)": 10.7, "r²SCAN-D4": 10.97, "B2GP-PLYP-D3(BJ)": 11.15, "CCSD(T)": 11.09}, "agreement": "They agree on its sign, and span 0.63 eV (6% of ωB97M-V's).", "of_which_eV": {"zero-point": -0.16, "spin–orbit": -0.05}, "dissociation_energy_of_RhCp(CO)⁺_into_these_in_ωB97M-V_eV": 3.78}, {"dissociative ionisation": "e⁻ + RhCp(CO) → Rh(CO) + Cp⁺ + 2 e⁻", "eV": {"ωB97M-V": 11.16, "PBE0-D3(BJ)": 11.15, "r²SCAN-D4": 11.22, "B2GP-PLYP-D3(BJ)": 11.36, "CCSD(T)": 11.62}, "agreement": "They agree on its sign, and span 0.47 eV (4% of ωB97M-V's).", "of_which_eV": {"zero-point": -0.08, "spin–orbit": -0.06}, "dissociation_energy_of_RhCp(CO)⁺_into_these_in_ωB97M-V_eV": 4.42}, {"dissociative attachment": "e⁻ + RhCp(CO) → Rh(CO)⁻ + Cp", "eV": {"ωB97M-V": 1.99, "PBE0-D3(BJ)": 1.73, "r²SCAN-D4": 1.62, "B2GP-PLYP-D3(BJ)": 1.59, "CCSD(T)": 1.76}, "agreement": "They agree on its sign, and span 0.40 eV (20% of ωB97M-V's).", "of_which_eV": {"zero-point": -0.16, "spin–orbit": 0.02}, "dissociation_energy_of_RhCp(CO)⁻_into_these_in_ωB97M-V_eV": 3.43}, {"dissociative attachment": "e⁻ + RhCp(CO) → Rh(CO) + Cp⁻", "eV": {"ωB97M-V": 1.06, "PBE0-D3(BJ)": 1.18, "r²SCAN-D4": 1.34, "B2GP-PLYP-D3(BJ)": 1.34, "CCSD(T)": 1.41}, "agreement": "They agree on its sign, and span 0.35 eV (33% of ωB97M-V's).", "of_which_eV": {"zero-point": -0.16, "spin–orbit": -0.06}, "dissociation_energy_of_RhCp(CO)⁻_into_these_in_ωB97M-V_eV": 2.5}, {"ion pair": "e⁻ + RhCp(CO) → Rh(CO)⁺ + Cp⁻ + e⁻", "eV": {"ωB97M-V": 8.74, "PBE0-D3(BJ)": 8.97, "r²SCAN-D4": 9.28, "B2GP-PLYP-D3(BJ)": 9.31, "CCSD(T)": 9.27}, "agreement": "They agree on its sign, and span 0.57 eV (7% of ωB97M-V's).", "of_which_eV": {"zero-point": -0.16, "spin–orbit": -0.05}}]}, {"parts": [{"species": "RhCp", "name": "(cyclopentadienyl)rhodium", "spins": {"RhCp": "triplet", "RhCp⁺": "doublet", "RhCp⁻": "quartet"}, "in_ωB97M-V_eV": {"adiabatic ionisation energy": 6.57, "adiabatic electron affinity": 0.5}}, {"species": "CO", "name": "carbon monoxide", "spins": {"CO": "singlet", "CO⁺": "doublet"}, "in_ωB97M-V_eV": {"adiabatic ionisation energy": 14.21}, "notes": ["No form of CO⁻ was found that holds its electron and lies less than 1 eV above CO, in ωB97X-D3(BJ) and without zero-point energy."]}], "thresholds": [{"bond dissociation energy at 0 K": "RhCp(CO) → RhCp + CO", "eV": {"ωB97M-V": 1.69, "PBE0-D3(BJ)": 2.02, "r²SCAN-D4": 2.33, "B2GP-PLYP-D3(BJ)": 2.28, "CCSD(T)": 2.05}, "agreement": "They agree on its sign, and span 0.64 eV (38% of ωB97M-V's).", "of_which_eV": {"zero-point": -0.09, "spin–orbit": 0.0}}, {"dissociative ionisation": "e⁻ + RhCp(CO) → RhCp⁺ + CO + 2 e⁻", "eV": {"ωB97M-V": 8.26, "PBE0-D3(BJ)": 8.56, "r²SCAN-D4": 8.81, "B2GP-PLYP-D3(BJ)": 8.71, "CCSD(T)": 8.5}, "agreement": "They agree on its sign, and span 0.55 eV (7% of ωB97M-V's).", "of_which_eV": {"zero-point": -0.09, "spin–orbit": -0.01}, "dissociation_energy_of_RhCp(CO)⁺_into_these_in_ωB97M-V_eV": 1.52}, {"dissociative ionisation": "e⁻ + RhCp(CO) → RhCp + CO⁺ + 2 e⁻", "eV": {"ωB97M-V": 15.91, "PBE0-D3(BJ)": 16.0, "r²SCAN-D4": 16.16, "B2GP-PLYP-D3(BJ)": 16.31, "CCSD(T)": 16.05}, "agreement": "They agree on its sign, and span 0.40 eV (3% of ωB97M-V's).", "of_which_eV": {"zero-point": -0.09, "spin–orbit": 0.0}, "dissociation_energy_of_RhCp(CO)⁺_into_these_in_ωB97M-V_eV": 9.17}, {"dissociative attachment": "e⁻ + RhCp(CO) → RhCp⁻ + CO", "eV": {"ωB97M-V": 1.19, "PBE0-D3(BJ)": 1.39, "r²SCAN-D4": 1.54, "B2GP-PLYP-D3(BJ)": 1.66, "CCSD(T)": 1.29}, "agreement": "They agree on its sign, and span 0.47 eV (39% of ωB97M-V's).", "of_which_eV": {"zero-point": -0.12, "spin–orbit": -0.01}, "dissociation_energy_of_RhCp(CO)⁻_into_these_in_ωB97M-V_eV": 2.63}, {"ion pair": "e⁻ + RhCp(CO) → RhCp⁻ + CO⁺ + e⁻", "eV": {"ωB97M-V": 15.4, "PBE0-D3(BJ)": 15.37, "r²SCAN-D4": 15.38, "B2GP-PLYP-D3(BJ)": 15.69, "CCSD(T)": 15.29}, "agreement": "They agree on its sign, and span 0.40 eV (3% of ωB97M-V's).", "of_which_eV": {"zero-point": -0.11, "spin–orbit": -0.01}}]}], "notes": ["In ωB97M-V the lowest dissociative ionisation here is e⁻ + RhCp(CO) → RhCp⁺ + CO + 2 e⁻, at 8.26 eV. It's the lowest in the other methods too.", "In ωB97M-V the lowest dissociative attachment here is e⁻ + RhCp(CO) → Rh(CO) + Cp⁻, at 1.06 eV. Another is lower in CCSD(T)."]}, "structures": [{"species": "RhCp(CO)", "spin": "singlet", "spins_relaxed": ["singlet", "triplet"], "electronic_energies_of_other_low_spins_over_this_one_eV": {"triplet": {"ωB97M-V": 0.09, "PBE0-D3(BJ)": 0.02, "r²SCAN-D4": -0.03, "B2GP-PLYP-D3(BJ)": 0.27}}, "in_ωB97X-D3(BJ)": {"parts": [{"part": "Rh", "count": 1, "Hirshfeld_charge_e": 0.22}, {"part": "Cp", "count": 1, "distances_Å": {"Rh–C": [2.11, 2.27, 2.271, 2.308, 2.308]}, "Hirshfeld_charge_e": -0.1}, {"part": "CO", "count": 1, "distances_Å": {"Rh–C": 1.848}, "Hirshfeld_charge_e": -0.12}], "angles_degrees": {"C–Rh–Cp": [136]}, "zero_point_energy_eV": 2.5, "atoms_Å": "Rh 0.000 0.000 0.000; C 1.696 1.451 -0.589; C 0.464 2.120 -0.666; C -0.147 2.004 0.646; C 0.820 1.429 1.562; C 1.914 1.026 0.782; H 2.394 1.294 -1.412; H 0.026 2.593 -1.542; H -1.100 2.448 0.935; H 0.693 1.297 2.635; H 2.800 0.500 1.140; C -1.761 -0.551 0.103; O -2.862 -0.876 0.172"}}, {"species": "RhCp(CO)⁺", "spin": "doublet", "⟨S²⟩_in_ωB97M-V": 0.76, "spins_relaxed": ["doublet", "quartet"], "starts_relaxed": {"by the learned potential": 28, "by DFT": 3}, "in_ωB97X-D3(BJ)": {"parts": [{"part": "Rh", "count": 1, "Hirshfeld_charge_e": 0.48, "Hirshfeld_spin": 0.66}, {"part": "Cp", "count": 1, "distances_Å": {"Rh–C": [2.143, 2.144, 2.201, 2.246, 2.247]}, "Hirshfeld_charge_e": 0.39, "Hirshfeld_spin": 0.29}, {"part": "CO", "count": 1, "distances_Å": {"Rh–C": 1.966}, "Hirshfeld_charge_e": 0.13, "Hirshfeld_spin": 0.06}], "angles_degrees": {"C–Rh–Cp": [130]}, "zero_point_energy_eV": 2.531, "atoms_Å": "Rh 0.000 0.000 0.000; C 1.501 1.411 -0.898; C 0.191 1.948 -0.877; C -0.226 2.065 0.525; C 0.837 1.599 1.337; C 1.852 1.100 0.457; H 2.094 1.187 -1.786; H -0.389 2.275 -1.741; H -1.166 2.495 0.874; H 0.842 1.543 2.426; H 2.781 0.622 0.773; C -1.850 -0.430 -0.507; O -2.923 -0.591 -0.810"}}, {"species": "RhCp(CO)⁻", "spin": "doublet", "⟨S²⟩_in_ωB97M-V": 0.75, "spins_relaxed": ["doublet", "quartet"], "starts_relaxed": {"by the learned potential": 24, "by DFT": 3}, "in_ωB97X-D3(BJ)": {"parts": [{"part": "Rh", "count": 1, "Hirshfeld_charge_e": 0.02, "Hirshfeld_spin": 0.78}, {"part": "Cp", "count": 1, "distances_Å": {"Rh–C": [2.348, 2.359, 2.363, 2.38, 2.381]}, "Hirshfeld_charge_e": -0.61, "Hirshfeld_spin": 0.12}, {"part": "CO", "count": 1, "distances_Å": {"Rh–C": 1.803}, "Hirshfeld_charge_e": -0.41, "Hirshfeld_spin": 0.1}], "angles_degrees": {"C–Rh–Cp": [152]}, "zero_point_energy_eV": 2.447, "atoms_Å": "Rh 0.000 0.000 0.000; C 0.857 1.508 1.599; C 1.973 0.804 1.063; C 2.041 1.113 -0.330; C 1.012 2.056 -0.642; C 0.268 2.282 0.549; H 0.522 1.481 2.637; H 2.641 0.139 1.610; H 2.787 0.731 -1.030; H 0.826 2.508 -1.617; H -0.594 2.943 0.649; C -1.523 -0.938 0.227; O -2.520 -1.542 0.385"}}], "notes_on_the_results": {"doubts": ["ωB97M-V is 0.57 eV from CCSD(T) for e⁻ + RhCp(CO) → Rh(CO)⁺ + Cp + 2 e⁻ (and over 0.35 eV for 5 more thresholds), so the main value is unsure.", "CCSD(T) is unsure, since its triples move it by 0.91 eV for e⁻ + RhCp(CO) → Rh(CO)⁺ + Cp + 2 e⁻ (and over 0.6 eV for 1 more threshold).", "The methods disagree on the spin of RhCp(CO): the triplet is lower in r²SCAN-D4, by up to 0.03 eV. The relaxed RhCp(CO) is taken as the singlet in every method."]}, "run_times": ["ωB97X-D3(BJ) relaxations of a neutral species, with its vibrations, and its single points in four functionals and with spin–orbit coupling, and its ions at that structure, its Hartree–Fock orbitals and its dipole in small fields, in PySCF, 2 runs (11 to 13 atoms): 1,160 to 1,481 s each on 8 vCPUs (AMD EPYC).", "CCSD(T) in a quadruple-zeta basis, in PySCF, 6 runs (13 atoms): 1,511 to 8,893 s each on 32 vCPUs (AMD EPYC).", "search over the ions' shapes, conformers and spins, with the learned potential OrbMol-v2, 4 runs (3 to 13 atoms): 18 to 45 s each on 4 vCPUs (AMD EPYC).", "ωB97X-D3(BJ) relaxations of a cation, with its vibrations, and its single points in four functionals and with spin–orbit coupling, in PySCF, 2 runs (11 to 13 atoms): 581 to 653 s each on 8 vCPUs (AMD EPYC).", "ωB97X-D3(BJ) relaxations of an anion, with its vibrations, and its single points in four functionals and with spin–orbit coupling, in PySCF, 2 runs (11 to 13 atoms): 1,202 to 1,712 s each on 8 vCPUs (AMD EPYC, Intel Xeon).", "search over shapes, conformers and spins, with the learned potential OrbMol-v2 (3 atoms): 13 s on 4 vCPUs (AMD EPYC).", "ωB97X-D3(BJ) relaxations of a neutral species, with its vibrations, and its single points in four functionals and with spin–orbit coupling, and its ions at that structure, its Hartree–Fock orbitals and its dipole in small fields, in PySCF, 3 runs (2 to 10 atoms): 21 to 519 s each on 4 vCPUs (AMD EPYC).", "CCSD(T) in a quadruple-zeta basis, in PySCF, 9 runs (3 to 10 atoms): 57 to 487 s each on 8 vCPUs (AMD EPYC, Intel Xeon).", "ωB97X-D3(BJ) relaxations of a cation, with its vibrations, and its single points in four functionals and with spin–orbit coupling, in PySCF, 3 runs (2 to 10 atoms): 26 to 537 s each on 4 vCPUs (AMD EPYC).", "ωB97X-D3(BJ) relaxations of an anion, with its vibrations, and its single points in four functionals and with spin–orbit coupling, in PySCF, 2 runs (3 to 10 atoms): 273 to 441 s each on 4 vCPUs (AMD EPYC).", "CCSD(T) in a quadruple-zeta basis, in PySCF, 6 runs (11 atoms): 1,534 to 3,891 s each on 16 vCPUs (AMD EPYC, Intel Xeon).", "CCSD(T) in a quadruple-zeta basis, in PySCF, 2 runs (2 atoms): 7 to 11 s each on 4 vCPUs (AMD EPYC).", "ωB97X-D3(BJ) relaxations of an anion, in PySCF (2 atoms): 14 s on 4 vCPUs (AMD EPYC).", "a repeat of a neutral's Hartree–Fock orbitals, in PySCF (13 atoms): 11 s on 16 vCPUs (AMD EPYC)."]}